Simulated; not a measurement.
{"formula": "MnCrGeF6", "space_group": "Cc", "property": "refractive index and optical absorption", "method": {"name": "r²SCAN+U by independent particles, moved to HSE06's gap, without excitons, local fields, phonons or spin–orbit coupling", "program": "dft", "known_error": "We have no test on magnets, and in our tests on 54 other crystals with direct gaps over 1.2 eV, it missed the refractive index measured below the gap by 3% on average."}, "notes": ["In a magnet one shift for all transitions is crude, and those within an ion's own shell, which colour many such crystals, are missing.", "The onsets share the error of HSE06's gap. In our tests on 44 magnetic insulators of 3d metals, HSE06 missed the measured gap, mostly an edge of absorption, by 0.7 eV on average, and was usually too wide.", "Coordinates of k are in the reciprocal axes of the conventional cell.", "The remaining notes are on the crystal's structure and ground state.", "In our tests on five chlorides and bromides, the gap in r²SCAN with a U was up to 1.5 eV too narrow. We have tested no fluoride, whose gap may be several eV too narrow.", "r²SCAN+U can choose the wrong magnetic order, or give one to a crystal that really has none.", "With a U, an order of the d orbitals can distort a crystal far more than it really does."], "caution": "The crystal's structure or ground state is in some doubt; see the notes after the results.", "values": {"refractive_index_at_long_wavelengths": 1.55, "electronic_permittivity": 2.39, "refractive_index_at_589_nm": 1.57, "refractive_index_at_589_nm_by_polarisation": {"at 36° from c": 1.55, "at 30° from a": 1.57, "along b": 1.58}, "birefringence_at_long_wavelengths": 0.02, "birefringence_at_589_nm": 0.022, "abbe_number": 41, "onset_of_direct_absorption_at_1_per_μm_eV": 4.95, "onset_above_band_gap_eV": 0.44, "onset_of_direct_absorption_at_10_per_μm_eV": 6.07, "direct_absorption_at_589_nm_per_μm": 0, "efficiency_of_an_ideal_solar_cell_0.5_μm_thick_by_direct_absorption_percent": 0.0}, "structure": {"cell": {"a": 5.389, "b": 11.081, "c": 9.439, "beta": 95.57}, "sites": [["Mn", "4a", 0, 0.1417, 0], ["Cr", "4a", 0.011, 0.1563, 0.4792], ["Ge", "4a", 0.0416, 0.4998, 0.7294], ["F", "4a", 0.161, 0.0078, 0.4167], ["F", "4a", 0.1866, 0.3839, 0.8641], ["F", "4a", 0.2011, 0.3738, 0.3376], ["F", "4a", 0.327, 0.212, 0.5747], ["F", "4a", 0.3377, 0.4864, 0.6323], ["F", "4a", 0.3456, 0.2069, 0.0568]], "relaxed_in": "r²SCAN+U (U = 1.7 eV on Mn and 1 eV on Cr)", "starting_structure": "a calculated one from the Alexandria database"}, "ground_state": {"method": "r²SCAN+U", "program": "dft", "energy_above_hull_meV_per_atom": 163, "magnetic_order": "antiferromagnetic", "kind_of_order_is_decided_in_this_method": false}, "notes_on_the_results": {"notes": ["Every transition is moved up by 1.34 eV, which makes the least direct gap 4.51 eV, as in HSE06. That is also its band gap.", "The transition across r²SCAN+U's least direct gap, at a point near k = (0.12, 0.7, −0.11), is forbidden or nearly so: its Kane energy 2|p|²/m is under 0.01 eV. No transition at that point up to 3.0 eV higher has a mean Kane energy of 1 eV.", "Direct absorption that is under 1 per μm, but can still matter in a thick piece, begins at the least direct gap of 4.51 eV.", "Some polarisation reaches 1 per μm at 4.66 eV, and at 4.98 eV all of them do, a spread of 0.31 eV. The first polarisation lies at 27° from c and the last at 42° from a, 81° apart. In between, the strongest absorption falls back to 0.13 per μm, at 4.82 eV.", "Up to 12 eV, the mean ε₂, smoothed by 0.1 eV, has peaks of 2.0 at 7.2 eV, 2.2 at 7.9 eV, 1.9 at 9.7 eV and 1.9 at 10.9 eV.", "The remaining notes are on the crystal's structure and ground state.", "The crystal's relaxation moved far from the starting structure.", "The crystal's relaxation began in space group P-31c with 18 atoms in the primitive cell, and didn't keep that symmetry.", "The magnetic order is undecided, since the lowest states are too close to rank with confidence.", "The gap depends on the order: in r²SCAN+U and on the same k-points, another state, with a net moment of 1.0 μB per formula unit, has a gap that is 0.08 eV narrower."]}, "run_times": {"this_property": ["HSE06 single point with band energies (18 atoms, 24 k-points, bands at 5 k-points, spin-polarised): 75 s on 16 vCPUs (AMD EPYC).", "r²SCAN+U single point with independent-particle optics, 2 runs (18 atoms, 160 k-points, spin-polarised): 2.2 min (1 k-point for the optics, 50 empty bands) and 38 min (79 empty bands, k·p interpolation between the k-points) on 16 vCPUs (AMD EPYC).", "Together these used 11 vCPU-hours."]}}